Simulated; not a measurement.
{"formula": "Mg0.489Zn0.511Te", "space_group": "F-43m", "property": "random alloy", "of": {"alloy": "Mg1-xZnxTe", "x": 0.511}, "method": {"name": "r²SCAN+rVV10 on a special quasirandom cell of 90 atoms, at 0 K and without the entropy of mixing; the gap is HSE06's without spin–orbit coupling, self-consistent on one k-point, plus what a dense mesh adds in the end members, and with degenerate band edges averaged", "program": "The DFT code, and icet 4.0 for the arrangement", "known_error": "In our tests on 14 alloys of tetrahedral semiconductors, the gap (with spin–orbit coupling, where that was calculated) was on average 0.2 eV narrower than the measured one (mostly at low temperature); outside the nitrides the bowing was on average 0.1 eV off, and usually too small; and six alloys' interaction parameters lay on average 0.03 eV from those fitted to phase diagrams, usually above."}, "notes": ["The gap with spin–orbit coupling is HSE06's, less the 0.26 eV that the coupling takes from the end members' gaps in r²SCAN+rVV10, in proportion.", "The distances are means over each shared site's 4 nearest atoms.", "The formation energy is relative to hcp Mg, hcp Zn and trigonal Te."], "structure": {"cell": {"a": 6.257}, "sites": [[{"Mg": 0.489, "Zn": 0.511}, "4a", 0, 0, 0], ["Te", "4c", 0.25, 0.25, 0.25]], "relaxed_in": "r²SCAN+rVV10", "starting_structure": "one between the relaxed MgTe and ZnTe, both begun in the structure of MgTe, which is a calculated one from the Open Quantum Materials Database"}, "values": {"band_gap_eV": 2.68, "band_gap_with_spin_orbit_eV": 2.42, "gap_type": "direct", "valence_top_at": "Γ", "conduction_bottom_at": "Γ", "bowing_at_this_x_eV": 0.57, "end_members_gaps_in_this_structure_eV": {"MgTe": 3.33, "ZnTe": 2.32}, "mixing_energy_meV_per_atom": 16.6, "interaction_parameter_eV_per_shared_site": 0.133, "formation_energy_eV_per_atom": -0.759, "density_g_per_cm3": 4.69, "volume_Å3_per_atom": 30.61, "volume_above_vegards_law_percent": 0.0, "mean_nearest_neighbour_distances_Å": {"Mg–Te": 2.77, "Zn–Te": 2.65}}, "ground_state": {"method": "r²SCAN+rVV10", "program": "dft", "energy_above_hull_meV_per_atom": 17}, "notes_on_the_results": {"notes": ["The structure is the supercell's average, in MgTe's symmetry, and the atoms lie up to 0.20 Å from its sites. A learned potential took the relaxation's first steps, and DFT finished it."]}, "run_times": {"this_property": ["r²SCAN+rVV10 single point, 3 runs (2 atoms): from 2 s (5×5×5 k-mesh) to 6 s (8×8×8 k-mesh) on 4 vCPUs, summing to 12 s.", "r²SCAN+rVV10 relaxation (2 atoms, 5×5×5 k-mesh, 4 steps): 3 s on 4 vCPUs (Intel Xeon 6975P-C).", "r²SCAN+rVV10 single point with band energies, 2 runs (2 atoms, 5×5×5 k-mesh): 2 s (bands at 47 k-points) and 2 s (bands at 11 k-points) on 4 vCPUs (AMD EPYC).", "r²SCAN+rVV10+SOC single point with band energies, 2 runs (2 atoms, 5×5×5 k-mesh): 3 s (bands at 8 k-points) and 3 s (with a search for the band edges over many further k-points) on 4 vCPUs (AMD EPYC).", "The learned potential PET-MAD, first guess at the structure, which DFT may not use (2 atoms): 7 s on 4 vCPUs (AMD EPYC).", "r²SCAN+rVV10 single point, 4 runs (2 atoms): from 4 s to 10 s (both of those: 360 k-points) on 4 vCPUs (AMD EPYC), summing to 24 s.", "r²SCAN+rVV10 relaxation (2 atoms, 6×6×6 k-mesh, 4 steps): 7 s on 4 vCPUs (AMD EPYC).", "r²SCAN+rVV10 relaxation (90 atoms, 2×2×2 k-mesh, 4 steps): 2.0 min on 16 vCPUs (AMD EPYC).", "r²SCAN+rVV10 single point with band energies, 4 runs (2 atoms): from 3 s to 6 s (both of those: 45 k-points, bands at 5 k-points) on 4 vCPUs (AMD EPYC), summing to 19 s.", "r²SCAN+rVV10 single point with band energies (90 atoms, 1 k-point, bands at 5 k-points): 58 s on 16 vCPUs (AMD EPYC).", "The learned potential PET-MAD, relaxations of the shaken end members, with the choice of their supercell (90 atoms): 50 s on 4 vCPUs (AMD EPYC).", "HSE06 single point with band energies, 4 runs (2 atoms, bands at 5 k-points): from 4 s (4×4×4 k-mesh) to 9 s (6×6×6 k-mesh) on 16 vCPUs, summing to 29 s.", "icet and the learned potential PET-MAD, search for a special quasirandom structure, and its relaxation to start DFT from (90 atoms): 47 s on 4 vCPUs (AMD EPYC).", "r²SCAN+rVV10+SOC single point with band energies, 2 runs (2 atoms, 45 k-points, bands at 5 k-points): 7 to 8 s each on 4 vCPUs (AMD EPYC).", "HSE06 single point with unfolded bands (90 atoms, 1 k-point, bands at 2 k-points): 44 min on 32 vCPUs (AMD EPYC).", "Together these used 24 vCPU-hours.", "Of these, the runs added for a random alloy's supercell (methods run: r²SCAN+rVV10, a learned potential, HSE06, r²SCAN+rVV10+SOC) used 24 vCPU-hours.", "A calculation may also rest on runs that weren't added for it.", "Its runs, timed or not, include those on its pure end members."]}}